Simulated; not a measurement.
{"formula": "Ca2Bi2Se5", "space_group": "P-3m1", "property": "point defect", "of": {"defect": "Sn on Bi's site"}, "method": {"name": "DD-RSH-CAM supercell at one k-point, with the atoms held where r²SCAN+rVV10 left them after a search in PBEsol, and corrected for its size", "program": "VASP 6.6.1, with our DFT code for the band gap and the permittivities, and pydefect 0.10.1 for the correction", "known_error": "Seventeen donors' levels were 0.19 eV from measured ones on average, but the six deeper than 0.1 eV were 0.4 off and the worst 1.7."}, "notes": ["Charges from +1 to −1 were calculated, in a supercell of 63 atoms whose images lie 11.0 Å apart. There, at one mean-value k-point, away from Γ, VASP relaxed nine defect structures with PBEsol, and then, with r²SCAN+rVV10, the best at each charge that the defect held. A relaxation stops, often at its first step in the second functional, once it is predicted to gain under 4 meV more in the first or 8 meV in the second, and that gain is counted. One that runs out of steps may have up to 50 meV left. The size correction (after Kumagai and Oba) uses a static permittivity of 12 to 37 by axis.", "VASP then ran DD-RSH-CAM on four of the defect's structures and on the perfect cell, with the atoms held. Those are the states that were stable in r²SCAN or might become so, and the hybrid hasn't tested any other charge. The valence-band top is the perfect cell's highest level, moved by r²SCAN's step from its k-point to the true top, and the gap of 1.5 eV is DD-RSH-CAM's by our DFT code. These values leave out spin–orbit coupling, which narrows the ground state's gap by 0.69 eV. DD-RSH-CAM's share of exact exchange falls from 100% at short range to 11% at long range, which is the inverse of the crystal's electronic permittivity, and is half way between at 0.4 Å.", "Only the nearest neighbours are listed, so longer bonds may be left out.", "The remaining notes are on the crystal's structure and ground state.", "The ground state's two gaps alone don't show whether spin–orbit coupling has inverted the bands.", "Without spin–orbit coupling, the gap in r²SCAN+rVV10 of a compound of Pb, Bi or Po can be far wider than the real one, as it is in PbTe and Bi₂Te₃.", "With spin–orbit coupling a gap in r²SCAN+rVV10 is usually too narrow, unless the bands are inverted, so it needn't be nearer the real one than the gap without."], "caution": "Some of these results are doubtful; see the notes after them.", "structure": {"cell": {"a": 4.163, "c": 16.638}, "sites": [["Ca", "2d", "1/3", "2/3", 0.1027], ["Bi", "2c", 0, 0, 0.3227], ["Se", "1a", 0, 0, 0], ["Se", "2d", "1/3", "2/3", 0.4147], ["Se", "2d", "1/3", "2/3", 0.7955]], "relaxed_in": "r²SCAN+rVV10", "starting_structure": "a calculated one, made by putting other elements into a structure from the Materials Project or the Crystallography Open Database and relaxing it with the learned potential PET-OMat"}, "values": {"host_band_gap_eV": 1.53, "stable_charges": [1, 0, -1], "transition_levels": [{"charges": "+1/0", "above_valence_band_eV": 0.69, "below_conduction_band_eV": 0.84}, {"charges": "0/-1", "above_valence_band_eV": 0.75, "below_conduction_band_eV": 0.78}]}, "ground_state": {"method": "r²SCAN+rVV10", "program": "our DFT code", "energy_above_hull_meV_per_atom": 15, "magnetic_order": "none"}, "notes_on_the_results": {"notes": ["As the Fermi level rises through the gap, the defect's charge goes from +1 to 0, then −1. (+1/0) lies 0.69 eV above the valence-band top and 0.84 eV below the conduction-band bottom. (0/−1) lies 0.75 eV above the valence-band top and 0.78 eV below the conduction-band bottom.", "Counting from the valence-band top, the study from r²SCAN+rVV10's energies, in HSE06's gap of 1.4 eV, has (+1/0) at 0.49 eV; (0/−1) at 0.64 eV. That puts (+1/0) 0.95 eV and (0/−1) 0.80 eV below HSE06's conduction-band bottom. That study's energy at a charge of 0 isn't plain r²SCAN's, whose self-interaction tends to spread a carrier. The trapped hole's energy is taken from its orbital, as calculated in the same structure without that carrier.", "At a charge of −1, it has 6 Se at 2.89 to 3.16 Å, where Bi had 6 Se at 2.85 to 3.11 Å. At a charge of 0, with one unpaired electron and 46% of the atoms' spin on one Sn and one Se, it has 6 Se at 2.76 to 3.10 Å, where Bi had 6 Se at 2.85 to 3.11 Å. At a charge of +1, it has 6 Se at 2.69 to 2.93 Å, where Bi had 6 Se at 2.85 to 3.11 Å.", "With self-interaction taken out, the study in r²SCAN traps a hole 0.64 eV from the valence-band top, at a charge of 0. Methods can differ by half an eV or more on such a carrier, even on one structure.", "The charge 0 is stable by only 0.03 eV, which is within this method's error, so it may not be stable at all."]}, "run_times": {"this_property": ["Our DFT code, r²SCAN DFPT permittivity and Born charges with their ground state (9 atoms, 144 k-points, further k-points of its own for the field's response): 68 s on 4 vCPUs (Intel Xeon 6975P-C).", "Our DFT code, RPA@r²SCAN dielectric matrix at one q-point with its ground state (9 atoms, 4 k-points, 1,042 empty bands, 150 eV screening cutoff): 23 s on 16 vCPUs (Intel Xeon).", "Our DFT code, DD-RSH-CAM single point (9 atoms, 98 k-points): 2.3 min on 16 vCPUs (Intel Xeon).", "Our DFT code, r²SCAN single point, 2 runs (9 atoms): 6 s (36 k-points) and 13 s (225 k-points) on 4 vCPUs (AMD EPYC).", "Our DFT code, r²SCAN single point with band energies, 2 runs (9 atoms, 36 k-points): 7 s (bands at 5 k-points) and 18 s (bands at 59 k-points) on 4 vCPUs (AMD EPYC).", "Our DFT code, HSE06 single point (9 atoms, 98 k-points): 47 s on 16 vCPUs (AMD EPYC).", "Our DFT code, r²SCAN single point with band energies (9 atoms, 98 k-points, bands at 4 k-points): 9 s on 4 vCPUs (AMD EPYC).", "Our DFT code, r²SCAN DFPT Γ-point phonons, permittivity and Born charges with their ground state (9 atoms, 144 k-points, further k-points of its own for the field's response): 55 s on 16 vCPUs (AMD EPYC).", "pydefect, finite-size charge corrections, 17 runs: 3 to 4 s each on 4 vCPUs (AMD EPYC), summing to 52 s.", "Its runs, timed or not, include those on the perfect crystal, and the semilocal search for the defect's structures."]}}